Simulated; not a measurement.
{"series": "Fluorite oxides with 4 In on cation sites and 4 Nb on cation sites, in a cell of 32 formula units, stress-free", "what_changes": "the host", "about": "These values are gathered from the members' own records, and the series may have further members that aren't given here. A pair of members is compared in the methods that have both. The methods disagree on it if two put it in opposite orders, each by more than any stated margin, and it's otherwise too close to tell if one is within that margin. Signs are counted likewise. A percentage is null where the mean size is within the margin. Agreement between methods doesn't show that they're right.", "quantities": [{"quantity": "the monoclinic (P2₁/c) phase's energy over the polar phase's, in meV per formula unit", "methods_and_checks": ["DFT, from structures that the learned potential PET-MAD proposed. Each semilocal functional has its own relaxations, and any other method is a single point on those of r²SCAN+rVV10. The nearest checks against measurements follow, for r²SCAN+rVV10. The tetragonal phase's energy over the monoclinic's at 0 K, against the heats of that change in hot HfO2 and ZrO2: 28% too high on 2 values (mark 30%); the change is 98% off. This missed our marks. Whether the dopants with which one lab found a high remanent polarisation (Y, La, Sr, Ba, Nd, Sm and Er) favour polar over monoclinic HfO2, at 6.25%, more than those with a low one (Al, Ga, In, Mg, Co and Ni): 42 of 42 pairs go the right way. This met our marks. The order within either group wasn't tested. Which way HfO2's phases move with more Y, Sr, Ba, Mg or Ce, against experiment: 5 of 6 go the right way. This met our marks. The wrong one is Mg's."], "members": [{"member": "Hf0.5Zr0.5O2", "r²SCAN+rVV10": -26.3, "r²SCAN": -42.0, "PBEsol": -43.2, "LDA": -32.0, "HSE06": -51.9}, {"member": "HfO2", "r²SCAN+rVV10": -29.9, "r²SCAN": -46.2, "PBEsol": -46.1, "LDA": -35.3, "HSE06": -54.4}, {"member": "ZrO2", "r²SCAN+rVV10": -22.2, "r²SCAN": -37.3, "PBEsol": -39.8, "LDA": -28.0, "HSE06": -47.9}], "agreement": {"margin": 2.0, "all methods": {"on_each_member's_sign": {"agree": 3, "disagree": 0}, "on_each_pair's_order": {"agree": 3, "disagree": 0}}, "r²SCAN against r²SCAN+rVV10": {"on_each_member's_sign": {"agree": 3, "disagree": 0}, "on_each_pair's_order": {"agree": 3, "disagree": 0}, "mean_difference": -15.7, "mean_absolute_difference_as_percent_of_the_mean_size": 60.1, "mean_absolute_difference_in_changes_between_members_as_percent_of_their_mean_size": 15.6}, "PBEsol against r²SCAN+rVV10": {"on_each_member's_sign": {"agree": 3, "disagree": 0}, "on_each_pair's_order": {"agree": 3, "disagree": 0}, "mean_difference": -16.9, "mean_absolute_difference_as_percent_of_the_mean_size": 64.7, "mean_absolute_difference_in_changes_between_members_as_percent_of_their_mean_size": 18.2}, "LDA against r²SCAN+rVV10": {"on_each_member's_sign": {"agree": 3, "disagree": 0}, "on_each_pair's_order": {"agree": 3, "disagree": 0}, "mean_difference": -5.63, "mean_absolute_difference_as_percent_of_the_mean_size": 21.6, "mean_absolute_difference_in_changes_between_members_as_percent_of_their_mean_size": 5.2}, "HSE06 against r²SCAN+rVV10": {"on_each_member's_sign": {"agree": 3, "disagree": 0}, "on_each_pair's_order": {"agree": 3, "disagree": 0}, "mean_difference": -25.3, "mean_absolute_difference_as_percent_of_the_mean_size": 96.7, "mean_absolute_difference_in_changes_between_members_as_percent_of_their_mean_size": 15.6}}}, {"quantity": "the tetragonal (P4₂/nmc) phase's energy over the polar phase's, in meV per formula unit", "methods_and_checks": ["DFT, from structures that the learned potential PET-MAD proposed. Each semilocal functional has its own relaxations, and any other method is a single point on those of r²SCAN+rVV10. The nearest checks against measurements follow, for r²SCAN+rVV10. The tetragonal phase's energy over the monoclinic's at 0 K, against the heats of that change in hot HfO2 and ZrO2: 28% too high on 2 values (mark 30%); the change is 98% off. This missed our marks. Whether the dopants with which one lab found a high remanent polarisation (Y, La, Sr, Ba, Nd, Sm and Er) favour polar over monoclinic HfO2, at 6.25%, more than those with a low one (Al, Ga, In, Mg, Co and Ni): 42 of 42 pairs go the right way. This met our marks. The order within either group wasn't tested. Which way HfO2's phases move with more Y, Sr, Ba, Mg or Ce, against experiment: 5 of 6 go the right way. This met our marks. The wrong one is Mg's."], "members": [{"member": "Hf0.5Zr0.5O2", "r²SCAN+rVV10": 36.5, "r²SCAN": 32.7, "PBEsol": 33.9, "LDA": 33.8, "HSE06": 30.0}, {"member": "HfO2", "note": "Its own record lists a doubt. The cell that is listed as tetragonal is so only on average. It has distorted with the cell's own period, and only 54% of the Hf and Zr that could have eight bonds keep them. An undistorted tetragonal phase would lie higher.", "r²SCAN+rVV10": 51.5, "r²SCAN": 45.9, "PBEsol": 46.1, "LDA": 49.9, "HSE06": 38.9}, {"member": "ZrO2", "r²SCAN+rVV10": 19.9, "r²SCAN": 18.2, "PBEsol": 20.5, "LDA": 16.4, "HSE06": 18.1}], "agreement": {"margin": 2.0, "all methods": {"on_each_member's_sign": {"agree": 3, "disagree": 0}, "on_each_pair's_order": {"agree": 3, "disagree": 0}}, "r²SCAN against r²SCAN+rVV10": {"on_each_member's_sign": {"agree": 3, "disagree": 0}, "on_each_pair's_order": {"agree": 3, "disagree": 0}, "mean_difference": -3.7, "mean_absolute_difference_as_percent_of_the_mean_size": 10.3, "mean_absolute_difference_in_changes_between_members_as_percent_of_their_mean_size": 12.3}, "PBEsol against r²SCAN+rVV10": {"on_each_member's_sign": {"agree": 3, "disagree": 0}, "on_each_pair's_order": {"agree": 3, "disagree": 0}, "mean_difference": -2.47, "mean_absolute_difference_as_percent_of_the_mean_size": 8.0, "mean_absolute_difference_in_changes_between_members_as_percent_of_their_mean_size": 19.0}, "LDA against r²SCAN+rVV10": {"on_each_member's_sign": {"agree": 3, "disagree": 0}, "on_each_pair's_order": {"agree": 3, "disagree": 0}, "mean_difference": -2.6, "mean_absolute_difference_as_percent_of_the_mean_size": 7.2, "mean_absolute_difference_in_changes_between_members_as_percent_of_their_mean_size": 6.0}, "HSE06 against r²SCAN+rVV10": {"on_each_member's_sign": {"agree": 3, "disagree": 0}, "on_each_pair's_order": {"agree": 3, "disagree": 0}, "mean_difference": -6.97, "mean_absolute_difference_as_percent_of_the_mean_size": 19.4, "mean_absolute_difference_in_changes_between_members_as_percent_of_their_mean_size": 34.2}}}, {"quantity": "the polar phase's gap, in eV", "methods_and_checks": ["DFT, from structures that the learned potential PET-MAD proposed. Each semilocal functional has its own relaxations, and any other method is a single point on those of r²SCAN+rVV10. The gap counts a defect's level. The nearest checks against measurements follow. The HSE06 gap, against a film of Hf0.5Zr0.5O2: 6% too high on 1 value (mark 10%). This met our marks."], "members": [{"member": "Hf0.5Zr0.5O2", "r²SCAN+rVV10": 3.48, "r²SCAN": 3.5, "PBEsol": 3.06, "LDA": 3.07, "HSE06": 4.59}, {"member": "HfO2", "r²SCAN+rVV10": 3.47, "r²SCAN": 3.49, "PBEsol": 3.05, "LDA": 3.07, "HSE06": 4.58}, {"member": "ZrO2", "r²SCAN+rVV10": 3.51, "r²SCAN": 3.53, "PBEsol": 3.08, "LDA": 3.1, "HSE06": 4.61}], "agreement": {"margin": 0.03, "all methods": {"on_each_member's_sign": {"agree": 3, "disagree": 0}, "on_each_pair's_order": {"agree": 0, "disagree": 0, "too_close_to_tell": 3}}, "r²SCAN against r²SCAN+rVV10": {"on_each_member's_sign": {"agree": 3, "disagree": 0}, "on_each_pair's_order": {"agree": 1, "disagree": 0, "too_close_to_tell": 2}, "mean_difference": 0.02, "mean_absolute_difference_as_percent_of_the_mean_size": 0.6, "mean_absolute_difference_in_changes_between_members_as_percent_of_their_mean_size": null}, "PBEsol against r²SCAN+rVV10": {"on_each_member's_sign": {"agree": 3, "disagree": 0}, "on_each_pair's_order": {"agree": 0, "disagree": 0, "too_close_to_tell": 3}, "mean_difference": -0.423, "mean_absolute_difference_as_percent_of_the_mean_size": 12.1, "mean_absolute_difference_in_changes_between_members_as_percent_of_their_mean_size": null}, "LDA against r²SCAN+rVV10": {"on_each_member's_sign": {"agree": 3, "disagree": 0}, "on_each_pair's_order": {"agree": 0, "disagree": 0, "too_close_to_tell": 3}, "mean_difference": -0.407, "mean_absolute_difference_as_percent_of_the_mean_size": 11.7, "mean_absolute_difference_in_changes_between_members_as_percent_of_their_mean_size": null}, "HSE06 against r²SCAN+rVV10": {"on_each_member's_sign": {"agree": 3, "disagree": 0}, "on_each_pair's_order": {"agree": 0, "disagree": 0, "too_close_to_tell": 3}, "mean_difference": 1.11, "mean_absolute_difference_as_percent_of_the_mean_size": 31.7, "mean_absolute_difference_in_changes_between_members_as_percent_of_their_mean_size": null}}}, {"quantity": "the barrier to uniform reversal by the tetragonal structure, in meV per formula unit", "methods_and_checks": ["DFT, from structures that the learned potential PET-MAD proposed. Each semilocal functional has its own relaxations, and any other method is a single point on those of r²SCAN+rVV10. A barrier is its top over the starting state, so it leaves out the larger climb from any lower structure on the way. Barriers have no measured values. The nearest checks against measurements follow, for r²SCAN+rVV10. The steepest slope of a uniform reversal's energy against its polarisation, on the route where it's least, against the coercive fields along c of (111) HfO2 films with Ce, Y or Zr: 7.7 times as large on 5 values (mark 50%). This missed our marks. Films switch by nuclei and moving walls."], "members": [{"member": "Hf0.5Zr0.5O2", "r²SCAN+rVV10": 49.9, "r²SCAN": 46.9, "PBEsol": 48.4, "LDA": 48.4, "HSE06": 43.5}, {"member": "HfO2", "r²SCAN+rVV10": 66.2, "r²SCAN": 62.0, "PBEsol": 61.3, "LDA": 65.2, "HSE06": 57.9}, {"member": "ZrO2", "r²SCAN+rVV10": 35.9, "r²SCAN": 33.7, "PBEsol": 35.8, "LDA": 35.8, "HSE06": 31.7}], "agreement": {"margin": 2.0, "all methods": {"on_each_member's_sign": {"agree": 3, "disagree": 0}, "on_each_pair's_order": {"agree": 3, "disagree": 0}}, "r²SCAN against r²SCAN+rVV10": {"on_each_member's_sign": {"agree": 3, "disagree": 0}, "on_each_pair's_order": {"agree": 3, "disagree": 0}, "mean_difference": -3.13, "mean_absolute_difference_as_percent_of_the_mean_size": 6.2, "mean_absolute_difference_in_changes_between_members_as_percent_of_their_mean_size": 6.6}, "PBEsol against r²SCAN+rVV10": {"on_each_member's_sign": {"agree": 3, "disagree": 0}, "on_each_pair's_order": {"agree": 3, "disagree": 0}, "mean_difference": -2.17, "mean_absolute_difference_as_percent_of_the_mean_size": 4.3, "mean_absolute_difference_in_changes_between_members_as_percent_of_their_mean_size": 15.8}, "LDA against r²SCAN+rVV10": {"on_each_member's_sign": {"agree": 3, "disagree": 0}, "on_each_pair's_order": {"agree": 3, "disagree": 0}, "mean_difference": -0.867, "mean_absolute_difference_as_percent_of_the_mean_size": 1.7, "mean_absolute_difference_in_changes_between_members_as_percent_of_their_mean_size": 4.6}, "HSE06 against r²SCAN+rVV10": {"on_each_member's_sign": {"agree": 3, "disagree": 0}, "on_each_pair's_order": {"agree": 3, "disagree": 0}, "mean_difference": -6.3, "mean_absolute_difference_as_percent_of_the_mean_size": 12.4, "mean_absolute_difference_in_changes_between_members_as_percent_of_their_mean_size": 13.5}}}, {"quantity": "the barrier to uniform reversal across the cation planes, in meV per formula unit", "methods_and_checks": ["DFT, from structures that the learned potential PET-MAD proposed. Each semilocal functional has its own relaxations, and any other method is a single point on those of r²SCAN+rVV10. A barrier is its top over the starting state, so it leaves out the larger climb from any lower structure on the way. Barriers have no measured values. The nearest checks against measurements follow, for r²SCAN+rVV10. The steepest slope of a uniform reversal's energy against its polarisation, on the route where it's least, against the coercive fields along c of (111) HfO2 films with Ce, Y or Zr: 7.7 times as large on 5 values (mark 50%). This missed our marks. Films switch by nuclei and moving walls."], "members": [{"member": "Hf0.5Zr0.5O2", "r²SCAN+rVV10": 131.4, "r²SCAN": 143.5, "PBEsol": 132.9, "LDA": 130.4, "HSE06": 159.4}, {"member": "HfO2", "r²SCAN+rVV10": 146.9, "r²SCAN": 158.7, "PBEsol": 146.9, "LDA": 145.2, "HSE06": 172.7}, {"member": "ZrO2", "r²SCAN+rVV10": 118.9, "r²SCAN": 131.1, "PBEsol": 121.9, "LDA": 118.8, "HSE06": 149.0}], "agreement": {"margin": 2.0, "all methods": {"on_each_member's_sign": {"agree": 3, "disagree": 0}, "on_each_pair's_order": {"agree": 3, "disagree": 0}}, "r²SCAN against r²SCAN+rVV10": {"on_each_member's_sign": {"agree": 3, "disagree": 0}, "on_each_pair's_order": {"agree": 3, "disagree": 0}, "mean_difference": 12.0, "mean_absolute_difference_as_percent_of_the_mean_size": 9.1, "mean_absolute_difference_in_changes_between_members_as_percent_of_their_mean_size": 1.4}, "PBEsol against r²SCAN+rVV10": {"on_each_member's_sign": {"agree": 3, "disagree": 0}, "on_each_pair's_order": {"agree": 3, "disagree": 0}, "mean_difference": 1.5, "mean_absolute_difference_as_percent_of_the_mean_size": 1.1, "mean_absolute_difference_in_changes_between_members_as_percent_of_their_mean_size": 10.7}, "LDA against r²SCAN+rVV10": {"on_each_member's_sign": {"agree": 3, "disagree": 0}, "on_each_pair's_order": {"agree": 3, "disagree": 0}, "mean_difference": -0.933, "mean_absolute_difference_as_percent_of_the_mean_size": 0.7, "mean_absolute_difference_in_changes_between_members_as_percent_of_their_mean_size": 5.7}, "HSE06 against r²SCAN+rVV10": {"on_each_member's_sign": {"agree": 3, "disagree": 0}, "on_each_pair's_order": {"agree": 3, "disagree": 0}, "mean_difference": 28.0, "mean_absolute_difference_as_percent_of_the_mean_size": 21.1, "mean_absolute_difference_in_changes_between_members_as_percent_of_their_mean_size": 15.4}}}, {"quantity": "the barrier on the lowest free path found, in meV per formula unit", "methods_and_checks": ["DFT, from structures that the learned potential PET-MAD proposed. Each semilocal functional has its own relaxations, and any other method is a single point on those of r²SCAN+rVV10. A barrier is its top over the starting state, so it leaves out the larger climb from any lower structure on the way. On a free path the rows of atoms needn't reverse in step, so its barrier depends on the cell's size. The main method is r²SCAN+rVV10. The other methods have only the saddle that is highest in the main one. Barriers have no measured values. The nearest checks against measurements follow, for r²SCAN+rVV10. The steepest slope of a uniform reversal's energy against its polarisation, on the route where it's least, against the coercive fields along c of (111) HfO2 films with Ce, Y or Zr: 7.7 times as large on 5 values (mark 50%). This missed our marks. Films switch by nuclei and moving walls."], "members": [{"member": "Hf0.5Zr0.5O2", "r²SCAN+rVV10": 42.0, "r²SCAN": 37.6, "PBEsol": 39.9, "LDA": 40.6}, {"member": "HfO2", "note": "Its own record lists a doubt. In LDA no saddle was found near the free path's top, so it has no value there. On the free path HSE06 has only a point at the r²SCAN+rVV10 top, and is much lower there. Its own top may lie elsewhere on that path and be higher. The free path's top lies at 0.80 eV a cell in PET-MAD and 1.63 in r²SCAN+rVV10, where an atom has moved 0.16 Å from the path. So the search is a poor guide here, and it wasn't tested that this saddle still joins the two states.", "r²SCAN+rVV10": 50.8, "r²SCAN": 27.8, "PBEsol": 47.6, "HSE06": 8.4}, {"member": "ZrO2", "r²SCAN+rVV10": 26.6, "r²SCAN": 21.9, "PBEsol": 25.6, "LDA": 28.2, "HSE06": 19.2}]}, {"quantity": "the polarisation that reverses by the tetragonal structure, in μC/cm²", "methods_and_checks": ["DFT, from structures that the learned potential PET-MAD proposed. Each semilocal functional has its own relaxations, and any other method is a single point on those of r²SCAN+rVV10. The nearest checks against measurements follow, for r²SCAN+rVV10. The polarisation by the tetragonal route, against spontaneous ones inferred from Y-doped HfO2 films: 12% off on 3 values (mark 20%). This met our marks. That polarisation, against √3 times the remanent one of (111) HfO2 films with Ce, Y or Zr: 2.1 times as large on 5 values (mark 20%); the changes are 46% off; 2 of 2 go the right way. This missed our marks. A remanent value counts only the part of a film that is polar and switches."], "members": [{"member": "Hf0.5Zr0.5O2", "r²SCAN+rVV10": 53.4, "r²SCAN": 50.2, "PBEsol": 53.4, "LDA": 56.4}, {"member": "HfO2", "r²SCAN+rVV10": 53.9, "r²SCAN": 50.9, "PBEsol": 53.7, "LDA": 56.7}, {"member": "ZrO2", "r²SCAN+rVV10": 52.9, "r²SCAN": 49.4, "PBEsol": 53.2, "LDA": 56.2}], "agreement": {"margin": 0.3, "all methods": {"on_each_member's_sign": {"agree": 3, "disagree": 0}, "on_each_pair's_order": {"agree": 1, "disagree": 0, "too_close_to_tell": 2}}, "r²SCAN against r²SCAN+rVV10": {"on_each_member's_sign": {"agree": 3, "disagree": 0}, "on_each_pair's_order": {"agree": 3, "disagree": 0}, "mean_difference": -3.23, "mean_absolute_difference_as_percent_of_the_mean_size": 6.1, "mean_absolute_difference_in_changes_between_members_as_percent_of_their_mean_size": 50.0}, "PBEsol against r²SCAN+rVV10": {"on_each_member's_sign": {"agree": 3, "disagree": 0}, "on_each_pair's_order": {"agree": 1, "disagree": 0, "too_close_to_tell": 2}, "mean_difference": 0.0333, "mean_absolute_difference_as_percent_of_the_mean_size": 0.3, "mean_absolute_difference_in_changes_between_members_as_percent_of_their_mean_size": 50.0}, "LDA against r²SCAN+rVV10": {"on_each_member's_sign": {"agree": 3, "disagree": 0}, "on_each_pair's_order": {"agree": 1, "disagree": 0, "too_close_to_tell": 2}, "mean_difference": 3.03, "mean_absolute_difference_as_percent_of_the_mean_size": 5.7, "mean_absolute_difference_in_changes_between_members_as_percent_of_their_mean_size": 50.0}}}, {"quantity": "the polarisation that reverses across the cation planes, in μC/cm²", "methods_and_checks": ["DFT, from structures that the learned potential PET-MAD proposed. Each semilocal functional has its own relaxations, and any other method is a single point on those of r²SCAN+rVV10. The nearest checks against measurements follow, for r²SCAN+rVV10. The polarisation by the tetragonal route, against spontaneous ones inferred from Y-doped HfO2 films: 12% off on 3 values (mark 20%). This met our marks. That polarisation, against √3 times the remanent one of (111) HfO2 films with Ce, Y or Zr: 2.1 times as large on 5 values (mark 20%); the changes are 46% off; 2 of 2 go the right way. This missed our marks. A remanent value counts only the part of a film that is polar and switches."], "members": [{"member": "Hf0.5Zr0.5O2", "r²SCAN+rVV10": 67.6, "r²SCAN": 69.9, "PBEsol": 67.7, "LDA": 66.9}, {"member": "HfO2", "r²SCAN+rVV10": 68.1, "r²SCAN": 70.2, "PBEsol": 68.2, "LDA": 67.5}, {"member": "ZrO2", "r²SCAN+rVV10": 67.3, "r²SCAN": 69.8, "PBEsol": 67.4, "LDA": 66.5}], "agreement": {"margin": 0.3, "all methods": {"on_each_member's_sign": {"agree": 3, "disagree": 0}, "on_each_pair's_order": {"agree": 1, "disagree": 0, "too_close_to_tell": 2}}, "r²SCAN against r²SCAN+rVV10": {"on_each_member's_sign": {"agree": 3, "disagree": 0}, "on_each_pair's_order": {"agree": 1, "disagree": 0, "too_close_to_tell": 2}, "mean_difference": 2.3, "mean_absolute_difference_as_percent_of_the_mean_size": 3.4, "mean_absolute_difference_in_changes_between_members_as_percent_of_their_mean_size": 50.0}, "PBEsol against r²SCAN+rVV10": {"on_each_member's_sign": {"agree": 3, "disagree": 0}, "on_each_pair's_order": {"agree": 2, "disagree": 0, "too_close_to_tell": 1}, "mean_difference": 0.1, "mean_absolute_difference_as_percent_of_the_mean_size": 0.1, "mean_absolute_difference_in_changes_between_members_as_percent_of_their_mean_size": 0.0}, "LDA against r²SCAN+rVV10": {"on_each_member's_sign": {"agree": 3, "disagree": 0}, "on_each_pair's_order": {"agree": 2, "disagree": 0, "too_close_to_tell": 1}, "mean_difference": -0.7, "mean_absolute_difference_as_percent_of_the_mean_size": 1.0, "mean_absolute_difference_in_changes_between_members_as_percent_of_their_mean_size": 25.0}}}]}